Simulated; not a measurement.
{"formula": "AgCu2PS4", "space_group": "Pmn2_1", "property": "vacancy", "of": {"defect": "P vacancy", "charge": 0}, "method": {"name": "r²SCAN supercell, relaxed in a fixed cell", "program": "dft", "known_error": "In 25 pure metals the vacancy's energy was 0.3 eV from the measured one on average and up to 1.1 eV off, and five vacancies other than O's in compounds with a gap were 0.2 to 1.1 eV too low; no alloy or metallic compound was checked, and of magnetic compounds only two oxides, whose O vacancies were 0.3 and 0.9 eV too high."}, "notes": ["Those differ slightly, which adds to the error of any difference between the runs, and can by itself fail a check.", "It is in a supercell of 64 atoms that repeats every 11.6 Å.", "In the compound the chemical potential of P is at most its element's, and wherever it is lower, the vacancy costs less by as much.", "This functional tends to spread holes that may really be localised, with a distortion and a deep level, and no starting structure was made to localise a single one.", "Only the neutral defect was calculated, though in a crystal with a gap a charged one may cost less.", "The remaining notes are on the crystal's structure and ground state.", "r²SCAN puts Cu's and Ag's filled d levels too high, so such a compound's gap is typically 0.6 to 1.1 eV too narrow, and can close."], "structure": {"cell": {"a": 7.634, "b": 6.267, "c": 6.176}, "sites": [["Ag", "2a", 0, 0.1481, 0], ["Cu", "4b", 0.2486, 0.3189, 0.501], ["P", "2a", 0, 0.813, 0.5087], ["S", "2a", 0, 0.1344, 0.5936], ["S", "2a", 0, 0.7789, 0.1741], ["S", "4b", 0.2204, 0.6624, 0.6334]], "relaxed_in": "r²SCAN", "starting_structure": "a calculated one from the Materials Project"}, "values": {"formation_energy_with_its_atom_put_in_its_element_eV": 3.18, "the_same_with_no_atom_moved_eV": 4.75, "element_as": "black P (space group Cmce; measured enthalpies usually start from red P or else from white P, which lies higher)", "change_of_net_moment_muB": 1.1}, "ground_state": {"method": "r²SCAN", "program": "dft", "energy_above_hull_meV_per_atom": 0, "magnetic_order": "none"}, "notes_on_the_results": {"notes": ["Relaxing moves the nearest atoms: 4 S by between 0.18 Å inwards and 0.27 Å outwards. That counts only the distance from the site, and the whole move is up to 0.72 Å. The distances that shorten by 0.4 Å or more, to under 3.6 Å, are 2 Ag–Cu from 3.50 to 2.75 Å, 1 S–S from 3.37 to 2.11 Å, 4 Ag–S from 4.29 to 2.60 Å, 2 Ag–Cu from 3.77 to 2.92 Å, 2 Ag–Ag from 5.25 to 3.17 Å, 1 Ag–Ag from 7.63 to 3.38 Å and 4 more, which may include new bonds. Further out, 2 Ag move by 2.2 Å.", "The crystal's gap in r²SCAN is 1.52 eV, and the vacancy leaves 3.0 holes in the valence band or near it. Electrons or holes crowd the band of so small a cell, and an estimate of that, 0.03 eV, has been taken off the energy.", "A learned potential (PET-OMat) gave DFT its first guess. It also pushed the atoms around this vacancy to look for other minima, and the lowest that it reached in that way led DFT to a higher form. From the undistorted crystal, DFT reached the same energy. Six further starting structures for DFT had a new bond or two between the vacancy's anions. Those gave no clearly lower form. Also relaxed: the same site from a pushed guess, 0.28 eV higher (its largest move is Ag's 2.40 Å and its shortest new contact is S–S at 2.11 Å); the same site from a starting structure with bonded anions, 0.50 eV higher (its largest move is S's 0.78 Å and its shortest new contact is S–S at 2.07 Å); the same site from a starting structure with bonded anions, 0.53 eV higher (its largest move is S's 1.63 Å and its shortest new contact is S–S at 2.14 Å); the same site from a starting structure with bonded anions, 0.97 eV higher."]}, "run_times": {"this_property": ["The learned potential PET-OMat, relaxations of a supercell with a vacancy (63 atoms, 1 defect position): 54 s on 16 vCPUs (Intel Xeon).", "r²SCAN relaxation in a fixed cell, 19 runs (8 k-points): from 35 s (64 atoms, 5 steps) to 2.2 min (63 atoms, 15 steps) on 16 vCPUs (AMD EPYC), summing to 25 min.", "r²SCAN single point, 18 runs (63 atoms, spin-polarised): from 37 s (8 k-points) to 71 s (16 k-points) on 16 vCPUs (AMD EPYC), summing to 16 min.", "r²SCAN single point, 2 runs (16 atoms): 11 s (32 k-points) and 16 s (64 k-points) on 4 vCPUs (AMD EPYC).", "r²SCAN single point, 2 runs (63 atoms, 8 k-points, spin-polarised): 3.5 to 3.6 min each on 16 vCPUs (AMD EPYC).", "Together these used 13 vCPU-hours.", "Its runs, timed or not, include those on the perfect crystal, but not any shared ones behind its element's energy."]}}